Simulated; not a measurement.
{"formula": "Eu2Pt2In", "space_group": "C2/c", "property": "relaxed structure and formation energy", "method": {"name": "r²SCAN", "program": "our DFT code", "known_error": "On alloys and other crystals with few anions or none in our tests, it missed measured formation enthalpies by 0.05 eV per atom and volumes by 1.5% on average. Its competing phases and elements may have used any of our builds. Put on one zero, their energies agreed within 0.13 meV per atom in nine of ten, but about one magnetic run in fifty ended in another state."}, "notes": ["A learned potential took the relaxation's first steps, and DFT finished it. No distortion of lower symmetry was looked for, except any that an order of spins or orbitals brings, so the crystal may be unstable against one.", "The values with spin–orbit coupling rest on a further run, with no atom moved and the spins started along c. All the others leave it out. In our tests on six compounds, our DFT code and VASP differed by 0.01 eV per atom on average in the coupling's effect on the formation energy.", "The hull is built from a list of measured and predicted phases of these elements, in the same method. Most of those were relaxed by a learned potential and then loosely by DFT, which in a few left the potential's cell as it was.", "In our tests the cohesive energies of 22 transition metals missed by 0.4 eV per atom on average, and a compound carries its elements' errors in proportion.", "The states at the Fermi level are averaged over about 0.1 eV.", "The formation energy is relative to distorted bcc Eu (antiferromagnetic in r²SCAN), fcc Pt and tetragonal In.", "r²SCAN puts Eu's filled 4f levels too high, which narrows the gap of a compound of divalent Eu or closes it, and its volume can be 5% too small.", "r²SCAN can choose the wrong magnetic order in a metal."], "caution": "Some of these results are doubtful; see the notes after them.", "structure": {"cell": {"a": 10.222, "b": 5.823, "c": 8.254, "beta": 104.33}, "sites": [["Eu", "8f", 0.1476, 0.148, 0.148], ["Pt", "8f", 0.1371, 0.3626, 0.5016], ["In", "4e", 0, 0.6507, 0.25]], "relaxed_in": "r²SCAN", "before_relaxation": {"source": "a calculated one from the Materials Project", "space_group": "C2/c", "cell": {"a": 10.224, "b": 5.845, "c": 8.275, "beta": 104.36}, "sites": [["Eu", "8f", 0.1478, 0.1472, 0.1482], ["Pt", "8f", 0.1372, 0.3628, 0.5018], ["In", "4e", 0, 0.6498, 0.25]]}}, "values": {"formation_energy_eV_per_atom": -1.001, "energy_above_hull_meV_per_atom": 0, "cohesive_energy_eV_per_atom": 4.63, "band_gap_eV": 0.0, "states_at_fermi_level_per_eV_per_atom": 0.65, "unenhanced_sommerfeld_coefficient_mJ_per_K2_per_mol_of_atoms": 1.52, "density_g_per_cm3": 11.29, "volume_Å3_per_atom": 23.8, "magnetic_order": "ferromagnetic", "kind_of_order_is_decided_in_this_method": true, "net_moment_μB_per_formula_unit": 14.04, "formation_energy_with_spin_orbit_eV_per_atom": -0.982, "band_gap_with_spin_orbit_eV": 0.0, "states_at_fermi_level_with_spin_orbit_per_eV_per_atom": 1.02, "dimensions_of_bonding": 3, "is_polar": false, "nearest_neighbours_Å": {"Pt–Pt": 2.66, "Pt–In": 2.76, "Eu–Pt": 3.09}, "neighbours": {"Eu": "6 Pt at 3.09 to 3.24 Å, 4 In (2 at 3.46 and 2 at 3.49 Å) and 5 Eu at 3.74 to 3.80 Å", "Pt": "2 Pt at 2.66 and 3.22 Å, 2 In at 2.76 and 2.77 Å and 6 Eu at 3.09 to 3.24 Å", "In": "4 Pt (2 at 2.76 and 2 at 2.77 Å) and 8 Eu (4 at 3.46 and 4 at 3.49 Å) [distorted icosahedron]"}, "lowest_mixture_of_other_formulas": [{"formula": "EuPtIn", "space_group": "Pnma", "share_of_atoms": 0.6, "formation_energy_eV_per_atom": -0.965, "structure_is_from": "the Materials Project"}, {"formula": "EuPt", "space_group": "Cmcm", "share_of_atoms": 0.4, "formation_energy_eV_per_atom": -1.044, "structure_is_by_analogy": true}], "energy_above_that_mixture_meV_per_atom": -4}, "notes_on_the_results": {"notes": ["Learned potentials relaxed some other structures of this formula and put them higher, and DFT didn't calculate them, so one may still be lower. The nearest is in space group P4/mbm, and is estimated to lie about 50 meV per atom higher.", "The relaxed crystal is itself among the listed phases, one from the Materials Project, and the Materials Project or the COD lists a sample in its space group.", "Spin–orbit coupling's change in the states at the Fermi level is so large that it may come from a sharp peak in the density of states, and is then unreliable."]}, "run_times": {"relaxation_and_ground_state": ["Our DFT code, r²SCAN single point (10 atoms, 48 k-points, spin-polarised): 19 s on 4 vCPUs (AMD EPYC).", "Our DFT code, r²SCAN single point, 16 runs (spin-polarised): from 15 s (10 atoms, 240 k-points, light settings) to 1.8 min (40 atoms, 100 k-points) on 16 vCPUs (AMD EPYC), summing to 9.4 min.", "Our DFT code, r²SCAN relaxation, 3 runs (spin-polarised): from 24 s (10 atoms, 192 k-points, 5 steps) to 2.4 min (40 atoms, 100 k-points, 4 steps) on 16 vCPUs (AMD EPYC), summing to 4.0 min.", "Our DFT code, r²SCAN single point with band energies (10 atoms, 400 k-points, bands at 268 k-points, spin-polarised): 58 s on 16 vCPUs (AMD EPYC).", "Our DFT code, r²SCAN single point with density of states (10 atoms, 75 k-points, 600-point k-mesh for the density of states, spin-polarised): 23 s on 16 vCPUs (AMD EPYC).", "Our DFT code, r²SCAN+SOC single point with density of states (10 atoms, 75 k-points, 600-point k-mesh for the density of states): 4.3 min on 16 vCPUs (AMD EPYC).", "Together these used 5.1 vCPU-hours."]}}